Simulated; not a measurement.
{"formula": "HfGeSe", "space_group": "P4/nmm", "property": "Seebeck coefficient against doping and temperature", "of": {"carriers": "electrons"}, "method": {"name": "Boltzmann equation at a constant relaxation time, on r²SCAN's bands with spin–orbit coupling", "program": "The DFT code and BoltzTraP2 26.3.1", "known_error": "In our tests on six undoped semimetals at 300 K, it had the wrong sign in four, and missed the measured coefficients by 9 to 177 μV/K. In later tests with the DFT code on ScAs and WSi₂, whose bands overlap by over 1 eV, it had the right signs, and missed their small coefficients by up to 7 μV/K. Our only test on a doped crystal whose bands overlap by over 0.1 eV in r²SCAN was Cu₃SbSe₄, which is really a semiconductor, and there it missed measured coefficients by up to 340 μV/K."}, "notes": ["BoltzTraP2 interpolated the bands from 684 k-points that symmetry leaves distinct, and misses further points near the edges by about 6 meV.", "Each mass is that of one parabolic band with as many electrons and the same conductivity or Seebeck coefficient. Those are of the electrons alone, and count the undoped crystal's own among them.", "The values without an axis are for grains of all orientations side by side.", "While one sign of carrier conducts, the coefficient depends on how the relaxation time changes with energy, and not on its length. The second set of values has scattering in proportion to the density of states, which in doped crystals missed measurements by more, nearly always falling short, and sometimes had the wrong sign. Among undoped semimetals it had the measured sign in CoSi, NbP, NbAs, TaAs and ScAs, but on r²SCAN's bands not in Fe₂VAl.", "Doping only moves the Fermi level in the static crystal's bands, which is crude at 10²¹ per cm³. Phonon drag and polarons are left out, and whether the crystal can be so doped or so heated isn't calculated."], "caution": "Some of these results are doubtful; see the notes after them.", "structure": {"origin_choice": 2, "cell": {"a": 3.705, "c": 8.227}, "sites": [["Hf", "2c", 0.25, 0.25, 0.2604], ["Ge", "2a", 0.75, 0.25, 0], ["Se", "2c", 0.25, 0.25, 0.621]], "relaxed_in": "r²SCAN", "starting_structure": "a measured one from the Crystallography Open Database"}, "values": {"net_doping_per_cm3": [1e+18, 1e+19, 1e+20, 1e+21], "seebeck_coefficient_microvolt_per_K": {"300 K": [14, 12, -15, -52], "600 K": [20, 18, 0, -65], "900 K": [23, 23, 13, -48]}, "seebeck_coefficient_with_scattering_by_density_of_states_microvolt_per_K": {"300 K": [8, 8, 4, -21], "600 K": [29, 28, 22, -19], "900 K": [44, 43, 39, 0]}, "seebeck_coefficient_by_axis_microvolt_per_K": {"a": {"300 K": [19, 16, -14, -54], "600 K": [24, 22, 4, -66], "900 K": [28, 27, 17, -47]}, "c": {"300 K": [-23, -24, -29, -30], "600 K": [-38, -39, -43, -48], "900 K": [-45, -45, -48, -54]}}, "conductivity_over_relaxation_time_1e18_per_ohm_m_s": {"300 K": [82, 82, 82, 210], "600 K": [130, 130, 130, 200], "900 K": [170, 170, 170, 200]}, "conductivity_over_relaxation_time_by_axis_1e18_per_ohm_m_s": {"a": {"300 K": [110, 110, 110, 290], "600 K": [180, 180, 170, 270], "900 K": [240, 240, 240, 280]}, "c": {"300 K": [24, 24, 26, 46], "600 K": [27, 27, 28, 44], "900 K": [30, 30, 31, 42]}}, "undoped_seebeck_coefficient_microvolt_per_K": {"300 K": 15, "600 K": 20, "900 K": 24}, "undoped_seebeck_coefficient_with_scattering_by_density_of_states_microvolt_per_K": {"300 K": 8, "600 K": 29, "900 K": 44}, "undoped_seebeck_coefficient_by_axis_microvolt_per_K": {"a": {"300 K": 19, "600 K": 24, "900 K": 28}, "c": {"300 K": -23, "600 K": -38, "900 K": -45}}, "undoped_conductivity_over_relaxation_time_1e18_per_ohm_m_s": {"300 K": 82, "600 K": 130, "900 K": 170}, "undoped_conductivity_over_relaxation_time_by_axis_1e18_per_ohm_m_s": {"a": {"300 K": 110, "600 K": 180, "900 K": 240}, "c": {"300 K": 24, "600 K": 27, "900 K": 30}}, "undoped_carriers_of_each_sign_per_cm3": {"300 K": 1.6e+20, "600 K": 2.7e+20, "900 K": 4.1e+20}, "fermi_level_above_the_conduction_band_bottom_eV": {"300 K": [0.12, 0.12, 0.14, 0.26], "600 K": [0.11, 0.11, 0.13, 0.24], "900 K": [0.11, 0.11, 0.12, 0.23]}, "conductivity_mass_in_electron_masses": {"300 K": [0.12, 0.12, 0.13, 0.15], "600 K": [0.14, 0.14, 0.14, 0.16], "900 K": [0.16, 0.16, 0.17, 0.19]}, "seebeck_mass_in_electron_masses": {"300 K": [1.2, 1.2, 1.3, 2.0], "600 K": [1.5, 1.5, 1.6, 1.6], "900 K": [1.5, 1.5, 1.5, 1.4]}, "highest_power_factor_over_relaxation_time_1e10_W_per_m_K2_s": {"300 K": 63, "600 K": 82, "900 K": 46}, "doping_at_that_power_factor_per_cm3": {"300 K": 7e+20, "600 K": 1e+21, "900 K": 1e+21}, "seebeck_coefficient_at_that_power_factor_microvolt_per_K": {"300 K": -61, "600 K": -65, "900 K": -48}, "overlap_of_these_bands_eV": 0.36}, "ground_state": {"method": "r²SCAN", "program": "dft", "energy_above_hull_meV_per_atom": 0, "magnetic_order": "none"}, "notes_on_the_results": {"notes": ["The undoped crystal's own electrons and holes change the coefficient by 10 μV/K or more up to 10²⁰ per cm³ at 300 K, up to 10²¹ at 600 K and up to 10²¹ at 900 K, and the second set's often at heavier doping and lower temperature too. Those values, of which some even have their sign reversed, hang on the overlap, and on giving electrons and holes the same relaxation time. r²SCAN can close a real gap. HSE06 gives these bands no gap.", "The bands have an overlap of 0.36 eV, against an overlap of 0.43 eV without spin–orbit coupling. A narrow gap or an overlap can change much with the method, and these results with it.", "Within 0.3 eV of their bottom, the conduction bands have minima at a point near k = (0.22, 0.11, 0.5) (8 valleys), at Γ (one valley, 0.14 eV higher), at a point near k = (0.42, 0.01, 0.04) (4 valleys, 0.16 eV higher) and at a point near k = (0.2, 0.2, 0.04) (4 valleys, 0.23 eV higher). Here k is in the reciprocal axes of the conventional cell. Valleys with a barrier of under 15 meV between them count as one.", "If the real crystal has a gap, even HSE06 may leave it too narrow or closed, since the structure was relaxed without one, which can move the bonds that set it.", "The undoped values hang on the overlap, and the coefficient above all on the assumption that electrons and holes have the same relaxation time.", "The highest power factor is sought among the dopings of 10¹⁷ to 10²¹ per cm³ that give the coefficient the carriers' own sign, and leave the Fermi level within 0.5 eV of the overlap. At 600 and 900 K it is still rising at one of those limits. At 300, 600 and 900 K its coefficient is under 100 μV/K in size, so the carriers' own conduction of heat would leave a poor thermoelectric."]}, "run_times": {"this_property": ["r²SCAN+SOC single point with band energies, 4 runs (6 atoms, 486 k-points): from 12 s (bands at 50 k-points) to 29 s (bands at 267 k-points) on 16 vCPUs (AMD EPYC), summing to 89 s.", "BoltzTraP2, band interpolation and Boltzmann transport (6 atoms, 6 bands, 684 irreducible k-points): 24 s on 4 vCPUs (Intel Xeon).", "BoltzTraP2, band interpolation and search for valleys (6 atoms, 6 bands, 684 irreducible k-points): 22 s on 4 vCPUs (Intel Xeon).", "Together these used 27 vCPU-minutes."]}}